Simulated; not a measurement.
{"formula": "AuAs", "space_group": "P4_2/mmc", "property": "relaxed structure and formation energy", "method": {"name": "r²SCAN", "program": "our DFT code", "known_error": "On compounds other than oxides and halides in our tests, it missed measured formation enthalpies by 0.06 eV per atom and volumes by 1.6% on average. Its competing phases and elements may have used any of our builds. Put on one zero, their energies agreed within 0.13 meV per atom in nine of ten, but about one magnetic run in fifty ended in another state."}, "notes": ["A learned potential took the relaxation's first steps, and DFT finished it. No distortion of lower symmetry was looked for, except any that an order of spins or orbitals brings, so the crystal may be unstable against one.", "The values with spin–orbit coupling rest on a further run, with no atom moved. All the others leave it out. In our tests on six compounds, our DFT code and VASP differed by 0.01 eV per atom on average in the coupling's effect on the formation energy.", "The hull is built from a list of measured and predicted phases of these elements, in the same method. Most of those were relaxed by a learned potential and then loosely by DFT, which in a few left the potential's cell as it was.", "In our tests the cohesive energies of 22 transition metals missed by 0.4 eV per atom on average, and a compound carries its elements' errors in proportion.", "The states at the Fermi level are averaged over about 0.1 eV.", "The formation energy is relative to fcc Au and black As (not its usual form).", "Our list of phases has no other structure of this formula, so none was compared."], "structure": {"cell": {"a": 3.997, "c": 6.07}, "sites": [["Au", "2c", 0, 0.5, 0], ["As", "2e", 0, 0, 0.25]], "relaxed_in": "r²SCAN", "before_relaxation": {"source": "a calculated one from the Open Quantum Materials Database", "space_group": "P4_2/mmc", "cell": {"a": 3.98, "c": 6.18}, "sites": [["Au", "2c", 0, 0.5, 0], ["As", "2e", 0, 0, 0.25]]}}, "values": {"formation_energy_eV_per_atom": -0.032, "energy_above_hull_meV_per_atom": 8, "cohesive_energy_eV_per_atom": 3.18, "band_gap_eV": 0.0, "states_at_fermi_level_per_eV_per_atom": 0.17, "unenhanced_sommerfeld_coefficient_mJ_per_K2_per_mol_of_atoms": 0.39, "density_g_per_cm3": 9.31, "volume_Å3_per_atom": 24.24, "magnetic_order": "none", "formation_energy_with_spin_orbit_eV_per_atom": -0.047, "band_gap_with_spin_orbit_eV": 0.0, "states_at_fermi_level_with_spin_orbit_per_eV_per_atom": 0.16, "dimensions_of_bonding": 3, "is_polar": false, "nearest_neighbours_Å": {"Au–As": 2.51}, "neighbours": {"Au": "4 As at 2.51 Å [AuAs₄ square, angles 74 to 106°]", "As": "4 Au at 2.51 Å"}, "shortest_distances_of_other_pairs_Å": {"Au–Au": 4.0}, "lowest_mixture_of_other_formulas": [{"formula": "Au2As3", "space_group": "C2/m", "share_of_atoms": 0.833, "formation_energy_eV_per_atom": -0.048, "structure_is_by_analogy": true}, {"formula": "Au", "share_of_atoms": 0.167}], "energy_above_that_mixture_meV_per_atom": 8}, "notes_on_the_results": {"notes": ["Through its 4 As, Au shares edges with 2 Au, and corners with 8 Au (Au–As–Au 111°).", "The relaxed crystal is itself among the listed phases, one from OQMD.", "No lower state came from starting with parallel spins."]}, "run_times": {"relaxation_and_ground_state": ["The learned potential PET-MAD, first guess at the structure, which DFT may not use (4 atoms): 14 s on 4 vCPUs (AMD EPYC).", "Our DFT code, r²SCAN single point, 4 runs (4 atoms): from 5 s (96 k-points, spin-polarised) to 7 s (288 k-points, spin-polarised, light settings) on 4 vCPUs (AMD EPYC), summing to 23 s.", "Our DFT code, r²SCAN relaxation (4 atoms, 384 k-points, 5 steps): 10 s on 4 vCPUs (AMD EPYC).", "Our DFT code, r²SCAN relaxation (4 atoms, 2,268 k-points, 6 steps): 12 s on 16 vCPUs (AMD EPYC).", "Our DFT code, r²SCAN single point with band energies (4 atoms, 490 k-points, bands at 209 k-points): 10 s on 4 vCPUs (AMD EPYC).", "Our DFT code, r²SCAN single point with density of states (4 atoms, 1,728 k-points): 16 s on 4 vCPUs (AMD EPYC).", "Our DFT code, r²SCAN+SOC single point with density of states (4 atoms, 1,728 k-points): 19 s on 16 vCPUs (AMD EPYC).", "Together these used 13 vCPU-minutes."]}}